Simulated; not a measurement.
{"material": "amorphous Co₆₅B₂₀Si₁₅", "nominal_atomic_percent": {"B": 20.0, "Co": 65.0, "Si": 15.0}, "how_its_cells_were_made": "The learned potential PET-OMat-S 1.0 cooled 4 melts of about 100 atoms (starting temperature 2500 to 3000 K) at 70 to 82 K/ps, with its pressure corrected to DFT's, to 45% of their starting temperature, and then to 300 K in a few ps. VASP, in r²SCAN at one k-point, with collinear spin from a ferromagnetic start, then relaxed each glass's atoms and volume at 0 K. So fast a quench leaves more disorder than a real glass has, and the composition may really crystallise or unmix.", "cell": "Number 3 of 4. One cell's values scatter about the glass's.", "atoms_in_the_cell": {"B": 20, "Co": 64, "Si": 15}, "structure": {"method": "A learned potential's quench, relaxed in r²SCAN by VASP.", "cubic_cell_side_angstrom": 9.883, "positions_angstrom": {"B": [[0.0, 7.58, 5.93], [4.52, 1.4, 6.09], [9.01, 6.3, 1.42], [8.54, 8.67, 3.12], [6.54, 6.63, 8.25], [0.5, 6.94, 0.06], [3.93, 2.07, 9.08], [1.12, 8.79, 5.22], [3.72, 9.66, 2.54], [6.78, 0.96, 1.64], [2.22, 2.18, 4.86], [7.79, 5.52, 7.44], [9.07, 0.82, 6.44], [7.54, 0.67, 5.71], [5.93, 3.69, 4.28], [7.49, 9.14, 1.71], [9.25, 4.71, 0.56], [5.13, 4.51, 0.49], [7.83, 5.8, 5.67], [9.59, 2.45, 2.56]], "Co": [[8.64, 2.78, 0.84], [6.82, 0.1, 3.62], [0.69, 1.12, 0.92], [4.49, 0.28, 4.38], [8.68, 1.73, 4.47], [2.73, 4.18, 3.17], [4.28, 6.37, 7.6], [0.42, 9.32, 7.05], [5.13, 4.01, 2.54], [6.16, 9.18, 5.77], [6.9, 5.41, 3.88], [1.94, 2.58, 9.37], [2.54, 1.61, 2.84], [6.54, 4.26, 6.09], [5.14, 6.5, 9.85], [6.28, 4.64, 8.57], [3.62, 2.93, 1.1], [0.82, 0.54, 3.97], [8.72, 4.09, 8.58], [0.39, 7.7, 3.58], [8.13, 0.46, 0.18], [0.55, 7.04, 7.94], [5.09, 7.8, 3.79], [1.14, 3.54, 1.55], [0.69, 3.12, 4.01], [4.21, 0.36, 7.74], [8.37, 6.37, 9.33], [9.65, 1.49, 8.46], [1.2, 6.14, 1.83], [8.78, 0.68, 2.39], [4.07, 2.78, 4.6], [9.65, 5.36, 6.38], [9.35, 8.26, 1.25], [3.73, 4.3, 8.88], [2.15, 4.18, 5.66], [3.28, 0.55, 0.62], [5.69, 0.6, 9.55], [7.36, 7.21, 2.23], [7.14, 4.89, 1.16], [1.44, 8.85, 9.61], [5.47, 8.98, 1.59], [3.05, 2.46, 7.08], [6.23, 1.96, 5.19], [5.48, 2.44, 7.67], [2.69, 8.66, 3.97], [8.82, 9.13, 5.07], [6.04, 2.75, 0.56], [3.37, 7.77, 1.66], [7.55, 0.15, 7.67], [8.15, 7.51, 6.98], [9.07, 4.65, 2.6], [4.5, 5.27, 4.61], [2.57, 6.66, 9.46], [6.97, 8.27, 9.7], [7.21, 2.72, 2.82], [0.78, 1.84, 6.14], [5.61, 8.36, 7.86], [4.99, 1.5, 2.45], [8.22, 2.63, 6.68], [2.6, 0.31, 5.85], [5.98, 6.64, 6.06], [2.67, 8.25, 7.54], [1.78, 6.84, 5.56], [1.06, 4.89, 9.39]], "Si": [[8.48, 3.98, 4.73], [0.78, 5.37, 4.12], [3.12, 5.15, 1.11], [2.91, 6.5, 3.52], [4.02, 8.53, 9.44], [4.36, 4.27, 6.66], [0.78, 3.51, 7.56], [5.3, 6.25, 2.21], [4.07, 8.06, 5.83], [2.19, 5.59, 7.43], [7.35, 7.58, 4.5], [1.53, 9.16, 2.02], [7.44, 2.23, 8.78], [9.11, 8.7, 8.87], [2.0, 0.67, 8.17]]}}, "density": {"method": "The volume that VASP's r²SCAN gave after the learned potential's quench.", "known_error": "Against 31 measured amorphous metals it was 3% high on average, and its root-mean-square error in a change was 9%.", "g_per_cm3": 7.59}}